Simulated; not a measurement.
{"formula": "C7H16N6O3", "space_group": "P-1", "property": "relaxed structure and formation energy", "method": {"name": "r²SCAN+rVV10", "program": "dft", "known_error": "On molecular and organic crystals with hydrogen in our tests, none with a Hubbard U, it put 14 formation energies 0.1 eV per atom below their measured enthalpies, and made volumes 5% too small, on average. Its competing phases and elements may have used any of our builds. Put on one zero, their energies agreed within 0.13 meV per atom in nine of ten, but about one magnetic run in fifty ended in another state."}, "notes": ["The hull is built from a list of measured and predicted phases of these elements, in the same method. Most of those were relaxed by a learned potential and then loosely by DFT, which in a few left the potential's cell as it was.", "The formation energy leaves out zero-point energy, which matters with so much hydrogen, and in our tests those of compounds rich in N–H bonds lay 0.06 to 0.19 eV per atom below their measured enthalpies.", "The cohesive energy is relative to free atoms, and not to free molecules.", "An organic compound can lie far above the hull and still keep, since its bonds change only over high barriers.", "The groups are judged by their atoms' distances, and leave out bonds to metals.", "A label such as C1 counts that element's sites, in the structure's order.", "The formation energy is relative to graphite, H₂ molecules, O₂ molecules and N₂ molecules.", "Our list of phases has no other structure of this formula, so none was compared.", "In a crystal of molecules, the gap in r²SCAN+rVV10 was typically 35 to 45% narrower than by G₀W₀ in our tests."], "values": {"formation_energy_eV_per_atom": -0.331, "energy_above_hull_meV_per_atom": 155, "cohesive_energy_eV_per_atom": 4.35, "band_gap_eV": 3.19, "gap_is_direct": true, "least_direct_gap_eV": 3.19, "density_g_per_cm3": 1.48, "volume_Å3_per_atom": 8.12, "magnetic_order": "none", "covalent_groups_of_non_metals_per_formula_unit": {"C7H12N6O": 1, "H2O": 2}, "dimensions_of_bonding": 0, "is_polar": false, "nearest_neighbours_Å": {"H–O": 0.98, "H–N": 1.01, "C–H": 1.08, "C–O": 1.25, "C–N": 1.32, "C–C": 1.41}, "neighbours": {"C1 and C4": "2 N at 1.32 to 1.36 Å and 1 C at 1.41 to 1.45 Å", "C2": "3 C (2 at 1.41 and 1 at 1.45 Å)", "C3": "1 H at 1.08 Å, 1 N at 1.32 Å and 1 C at 1.41 Å (N–C–C 112°)", "C5": "1 O at 1.25 Å, 1 N at 1.34 Å and 1 C at 1.49 Å", "C6": "3 H at 1.09 Å and 1 C at 1.49 Å", "C7": "3 H (1 at 1.08 and 2 at 1.09 Å) and 1 N at 1.44 Å", "H1, H4, H11, H12, H13, H15 and H16": "1 C at 1.08 to 1.09 Å", "H2": "1 N at 1.01 Å, facing 1 N at 2.08 Å (N–H···N 124°)", "H3, H5, H6 and H8": "1 N at 1.01 to 1.03 Å, facing 1 O at 1.79 to 1.99 Å (N–H···O 164 to 177°)", "H7 and H14": "1 O at 0.98 Å, facing 1 O at 1.78 to 1.88 Å (O–H···O 154 to 173°)", "H9 and H10": "1 O at 0.98 to 0.99 Å, facing 1 N at 1.85 to 1.91 Å (O–H···N 157 to 171°)", "O1": "1 C at 1.25 Å", "O2 and O3": "2 H at 0.98 to 0.99 Å (105 to 107° apart)", "N1 and N5": "1 C at 1.32 Å and 1 N at 1.37 to 1.38 Å (C–N–N 105 to 118°)", "N2 and N4": "2 H at 1.01 to 1.02 Å (116 to 117° apart) and 1 C at 1.35 to 1.36 Å", "N3": "1 H at 1.03 Å, 1 C at 1.34 Å and 1 N at 1.38 Å (C–N–N 117°)", "N6": "2 C at 1.34 and 1.44 Å and 1 N at 1.37 Å"}, "lowest_mixture_of_other_formulas": [{"formula": "NH4CH2O2N", "space_group": "Ibam", "share_of_atoms": 0.516, "formation_energy_eV_per_atom": -0.731, "structure_is_from": "the Materials Project"}, {"formula": "NH3", "space_group": "P2_13", "share_of_atoms": 0.25, "formation_energy_eV_per_atom": -0.365, "structure_is_from": "the Materials Project"}, {"formula": "C", "share_of_atoms": 0.156}, {"formula": "C3H6N6", "space_group": "P2_1/c", "share_of_atoms": 0.078, "formation_energy_eV_per_atom": -0.23}], "energy_above_that_mixture_meV_per_atom": 155}, "structure": {"cell": {"a": 7.177, "b": 7.561, "c": 11.086, "alpha": 103.5, "beta": 100.42, "gamma": 111.55}, "sites": [["C", "2i", 0.0641, 0.0814, 0.3032], ["C", "2i", 0.0695, 0.9489, 0.8214], ["C", "2i", 0.1146, 0.811, 0.8738], ["C", "2i", 0.1855, 0.1359, 0.9216], ["C", "2i", 0.2068, 0.7644, 0.4461], ["C", "2i", 0.3161, 0.7741, 0.5773], ["C", "2i", 0.4335, 0.2494, 0.1405], ["H", "2i", 0.0569, 0.6507, 0.8287], ["H", "2i", 0.095, 0.3212, 0.8553], ["H", "2i", 0.1572, 0.3888, 0.371], ["H", "2i", 0.2052, 0.6646, 0.6091], ["H", "2i", 0.245, 0.0551, 0.5188], ["H", "2i", 0.2516, 0.2917, 0.4824], ["H", "2i", 0.2331, 0.6743, 0.2118], ["H", "2i", 0.2491, 0.4294, 1.0148], ["H", "2i", 0.2148, 0.2427, 0.686], ["H", "2i", 0.305, 0.7722, 0.1071], ["H", "2i", 0.3518, 0.3019, 0.2042], ["H", "2i", 0.377, 0.9231, 0.6492], ["H", "2i", 0.4445, 0.731, 0.5712], ["H", "2i", 0.453, 0.2925, 0.728], ["H", "2i", 0.4585, 0.6225, 0.8789], ["H", "2i", 0.5213, 0.1809, 0.1867], ["O", "2i", 0.1363, 0.6089, 0.3496], ["O", "2i", 0.3239, 0.6827, 0.1557], ["O", "2i", 0.3401, 0.279, 0.6563], ["N", "2i", 0.0659, 0.9151, 0.3197], ["N", "2i", 0.1728, 0.2682, 0.3903], ["N", "2i", 0.1856, 0.9297, 0.4369], ["N", "2i", 0.2072, 0.3235, 0.9266], ["N", "2i", 0.2459, 0.9007, 0.993], ["N", "2i", 0.2889, 0.0999, 0.02]], "relaxed_in": "r²SCAN+rVV10", "before_relaxation": {"source": "a measured one from the Crystallography Open Database", "space_group": "P-1", "cell": {"a": 7.55, "b": 7.621, "c": 11.252, "alpha": 102.64, "beta": 101.44, "gamma": 110.81}, "sites": [["C", "2i", 0.0626, 0.0696, 0.3025], ["C", "2i", 0.0664, 0.9541, 0.8205], ["C", "2i", 0.1068, 0.8143, 0.8702], ["C", "2i", 0.1808, 0.1344, 0.9184], ["C", "2i", 0.2035, 0.7569, 0.4464], ["C", "2i", 0.3127, 0.7682, 0.5766], ["C", "2i", 0.4204, 0.2328, 0.1344], ["H", "2i", 0.0496, 0.678, 0.8256], ["H", "2i", 0.113, 0.321, 0.865], ["H", "2i", 0.15, 0.342, 0.368], ["H", "2i", 0.2249, 0.6722, 0.6066], ["H", "2i", 0.231, 0.021, 0.5], ["H", "2i", 0.24, 0.277, 0.466], ["H", "2i", 0.247, 0.688, 0.206], ["H", "2i", 0.248, 0.407, 0.995], ["H", "2i", 0.252, 0.257, 0.686], ["H", "2i", 0.311, 0.769, 0.119], ["H", "2i", 0.3504, 0.2791, 0.1886], ["H", "2i", 0.3569, 0.9, 0.6353], ["H", "2i", 0.4271, 0.7397, 0.5721], ["H", "2i", 0.449, 0.28, 0.713], ["H", "2i", 0.486, 0.6557, 0.8812], ["H", "2i", 0.4916, 0.1687, 0.1766], ["O", "2i", 0.1385, 0.6054, 0.3538], ["O", "2i", 0.3194, 0.6831, 0.1569], ["O", "2i", 0.3443, 0.2733, 0.6557], ["N", "2i", 0.0622, 0.9055, 0.3192], ["N", "2i", 0.1692, 0.2529, 0.3871], ["N", "2i", 0.1802, 0.9184, 0.436], ["N", "2i", 0.2066, 0.3221, 0.923], ["N", "2i", 0.2337, 0.895, 0.9862], ["N", "2i", 0.2791, 0.0933, 0.0143]]}}, "measured": ["Measured at 223 K: a = 7.550 Å, b = 7.621 Å, c = 11.252 Å, α = 102.64°, β = 101.44° and γ = 110.81° (Dolzhenko et al., Acta Crystallographica E, 2010; COD 2225814). The relaxed volume is 7.6% smaller. In the measured cell, the relaxed fractional coordinates put every atom but H within 0.13 Å of its measured place, and every H within 0.34 Å. A measured place of H is often rough, above all where it was found with X-rays, which hardly see H and put it too near the atom that it is bonded to."], "notes_on_the_results": {"notes": ["DFT reaches this structure both by itself and after a learned potential has taken the relaxation's first steps. No distortion of lower symmetry was looked for, except any that an order of spins or orbitals brings, so the crystal may be unstable against one.", "Its volume ends 8% smaller than in the measured structure from which it began. The calculation leaves out thermal and zero-point expansion.", "The strongest bonds, judged by their lengths, form separate C₇H₁₂ON₆ and H₂O groups, and the shortest contact between those is H–O at 1.78 Å. That joins two of one kind of part, and not parts of different kinds. Between atoms other than H it is O–O at 2.76 Å.", "No moments survive from a start with parallel spins.", "The band gap is direct, at Γ. The valence bands are as high at a point near k = (−0.23, 0.23, 0.43), to within 0.01 eV. Here k is in the reciprocal axes of the conventional cell."]}, "run_times": {"relaxation_and_ground_state": ["The learned potential PET-MAD, first guess at the structure, which DFT may not use (64 atoms): 27 s on 4 vCPUs (Intel Xeon).", "r²SCAN+rVV10 single point, 2 runs (64 atoms, 18 k-points, spin-polarised): 20 to 27 s each on 16 vCPUs (Intel Xeon).", "r²SCAN+rVV10 relaxation, 5 runs (64 atoms): from 7 s (18 k-points, 2 steps) to 45 s (18 k-points, 17 steps) on 16 vCPUs, summing to 91 s.", "r²SCAN+rVV10 single point with band energies, 2 runs (64 atoms, 18 k-points): 25 s (bands at 38 k-points) and 42 s (bands at 93 k-points) on 16 vCPUs (Intel Xeon).", "Together these used 56 vCPU-minutes."]}}